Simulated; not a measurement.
{"series": "A free film of a compound in the phase polar orthorhombic (Pca2₁) with (100) faces, 6 layers of cations thick, at its crystal's own lattice, with 2 × (O replaced by NH) on each face of the cell", "what_changes": "the compound", "about": "These values are gathered from the members' own records, and the series may have further members that aren't given here. A pair of members is compared in the methods that have both. The methods disagree on it if two put it in opposite orders, each by more than any stated margin, and it's otherwise too close to tell if one is within that margin. Signs are counted likewise. A percentage is null where the mean size is within the margin. Agreement between methods doesn't show that they're right.", "quantities": [{"quantity": "the mean surface energy of its two faces, against free NH3 and H2O at 0 K, in J/m²", "methods_and_checks": ["Single points, in VASP unless another code is named, on r²SCAN+rVV10 structures that the learned potential PET-MAD searched, at 0 K with static nuclei. One-shot HSE06 is HSE06's energy and levels on r²SCAN+rVV10's orbitals, without self-consistency. It hasn't been checked against measurements. A search with twice the effort, from another seed, found a lower form, by over 0.02 J/m², in 3 of 34 films with an ending or moved ions that keep their phase. The largest gain was 0.09 J/m², or 8% of their mean surface energy. The records give the forms so found, but a film with no such start may have missed as much."], "members": [{"member": "HfO2", "note": "The bare film that its change counts from is only metastable, 0.06 J/m² over one that has left the phase, in r²SCAN+rVV10.", "r²SCAN+rVV10": 3.339, "r²SCAN": 3.11, "PBEsol": 2.841, "LDA": 3.084, "one-shot HSE06": 2.809, "HSE06": 2.8}, {"member": "ZrO2", "note": "The bare film that its change counts from is only metastable, 0.03 J/m² over one that has left the phase, in r²SCAN+rVV10.", "r²SCAN+rVV10": 3.144, "r²SCAN": 2.933, "PBEsol": 2.689, "LDA": 2.942, "one-shot HSE06": 2.668, "HSE06": 2.671}, {"member": "Hf0.5Zr0.5O2", "note": "The bare film that its change counts from is only metastable, 0.04 J/m² over one that has left the phase, in r²SCAN+rVV10.", "r²SCAN+rVV10": 3.236, "r²SCAN": 3.017, "PBEsol": 2.762, "LDA": 3.01, "one-shot HSE06": 2.735, "HSE06": 2.731}], "agreement": {"margin": 0.02, "all methods": {"on_each_member's_sign": {"agree": 3, "disagree": 0}, "on_each_pair's_order": {"agree": 3, "disagree": 0}}, "r²SCAN against r²SCAN+rVV10": {"on_each_member's_sign": {"agree": 3, "disagree": 0}, "on_each_pair's_order": {"agree": 3, "disagree": 0}, "mean_difference": -0.22, "mean_absolute_difference_as_percent_of_the_mean_size": 6.8, "mean_absolute_difference_in_changes_between_members_as_percent_of_their_mean_size": 9.2}, "PBEsol against r²SCAN+rVV10": {"on_each_member's_sign": {"agree": 3, "disagree": 0}, "on_each_pair's_order": {"agree": 3, "disagree": 0}, "mean_difference": -0.476, "mean_absolute_difference_as_percent_of_the_mean_size": 14.7, "mean_absolute_difference_in_changes_between_members_as_percent_of_their_mean_size": 22.1}, "LDA against r²SCAN+rVV10": {"on_each_member's_sign": {"agree": 3, "disagree": 0}, "on_each_pair's_order": {"agree": 3, "disagree": 0}, "mean_difference": -0.228, "mean_absolute_difference_as_percent_of_the_mean_size": 7.0, "mean_absolute_difference_in_changes_between_members_as_percent_of_their_mean_size": 27.2}, "one-shot HSE06 against r²SCAN+rVV10": {"on_each_member's_sign": {"agree": 3, "disagree": 0}, "on_each_pair's_order": {"agree": 3, "disagree": 0}, "mean_difference": -0.502, "mean_absolute_difference_as_percent_of_the_mean_size": 15.5, "mean_absolute_difference_in_changes_between_members_as_percent_of_their_mean_size": 27.7}, "HSE06 against r²SCAN+rVV10": {"on_each_member's_sign": {"agree": 3, "disagree": 0}, "on_each_pair's_order": {"agree": 3, "disagree": 0}, "mean_difference": -0.506, "mean_absolute_difference_as_percent_of_the_mean_size": 15.6, "mean_absolute_difference_in_changes_between_members_as_percent_of_their_mean_size": 33.8}}}, {"quantity": "the film's energy over the compound's usual crystal, against free NH3 and H2O at 0 K, in meV per cation", "methods_and_checks": ["Single points, in VASP unless another code is named, on r²SCAN+rVV10 structures that the learned potential PET-MAD searched, at 0 K with static nuclei. One-shot HSE06 is HSE06's energy and levels on r²SCAN+rVV10's orbitals, without self-consistency. It hasn't been checked against measurements. A search with twice the effort, from another seed, found a lower form, by over 0.02 J/m², in 3 of 34 films with an ending or moved ions that keep their phase. The largest gain was 0.09 J/m², or 8% of their mean surface energy. The records give the forms so found, but a film with no such start may have missed as much."], "members": [{"member": "HfO2", "note": "The bare film that its change counts from is only metastable, 0.06 J/m² over one that has left the phase, in r²SCAN+rVV10.", "r²SCAN+rVV10": 922.3, "r²SCAN": 879.1, "PBEsol": 806.8, "LDA": 859.0, "one-shot HSE06": 810.2, "HSE06": 808.2}, {"member": "ZrO2", "note": "The bare film that its change counts from is only metastable, 0.03 J/m² over one that has left the phase, in r²SCAN+rVV10.", "r²SCAN+rVV10": 876.5, "r²SCAN": 835.3, "PBEsol": 772.3, "LDA": 827.8, "one-shot HSE06": 776.8, "HSE06": 777.8}, {"member": "Hf0.5Zr0.5O2", "note": "The bare film that its change counts from is only metastable, 0.04 J/m² over one that has left the phase, in r²SCAN+rVV10.", "r²SCAN+rVV10": 897.2, "r²SCAN": 854.9, "PBEsol": 787.8, "LDA": 841.9, "one-shot HSE06": 791.6, "HSE06": 791.1}], "agreement": {"margin": 3.0, "all methods": {"on_each_member's_sign": {"agree": 3, "disagree": 0}, "on_each_pair's_order": {"agree": 3, "disagree": 0}}, "r²SCAN against r²SCAN+rVV10": {"on_each_member's_sign": {"agree": 3, "disagree": 0}, "on_each_pair's_order": {"agree": 3, "disagree": 0}, "mean_difference": -42.2, "mean_absolute_difference_as_percent_of_the_mean_size": 4.7, "mean_absolute_difference_in_changes_between_members_as_percent_of_their_mean_size": 4.4}, "PBEsol against r²SCAN+rVV10": {"on_each_member's_sign": {"agree": 3, "disagree": 0}, "on_each_pair's_order": {"agree": 3, "disagree": 0}, "mean_difference": -110.0, "mean_absolute_difference_as_percent_of_the_mean_size": 12.2, "mean_absolute_difference_in_changes_between_members_as_percent_of_their_mean_size": 24.7}, "LDA against r²SCAN+rVV10": {"on_each_member's_sign": {"agree": 3, "disagree": 0}, "on_each_pair's_order": {"agree": 3, "disagree": 0}, "mean_difference": -55.8, "mean_absolute_difference_as_percent_of_the_mean_size": 6.2, "mean_absolute_difference_in_changes_between_members_as_percent_of_their_mean_size": 31.9}, "one-shot HSE06 against r²SCAN+rVV10": {"on_each_member's_sign": {"agree": 3, "disagree": 0}, "on_each_pair's_order": {"agree": 3, "disagree": 0}, "mean_difference": -106.0, "mean_absolute_difference_as_percent_of_the_mean_size": 11.8, "mean_absolute_difference_in_changes_between_members_as_percent_of_their_mean_size": 27.1}, "HSE06 against r²SCAN+rVV10": {"on_each_member's_sign": {"agree": 3, "disagree": 0}, "on_each_pair's_order": {"agree": 3, "disagree": 0}, "mean_difference": -106.0, "mean_absolute_difference_as_percent_of_the_mean_size": 11.8, "mean_absolute_difference_in_changes_between_members_as_percent_of_their_mean_size": 33.6}}}, {"quantity": "the film's gap, in eV", "methods_and_checks": ["Single points, in VASP unless another code is named, on r²SCAN+rVV10 structures that the learned potential PET-MAD searched, at 0 K with static nuclei. One-shot HSE06 is HSE06's energy and levels on r²SCAN+rVV10's orbitals, without self-consistency. The crystals' ionisation energies in HSE06, one-shot or self-consistent, against 9 from photoemission on oxides and GaN: 7% off on average (our mark is 10%), and 3 are too large in size; the changes between them are 71% off (mark 50%), and 24 of 27 go the right way. This missed our marks. A search with twice the effort, from another seed, found a lower form, by over 0.02 J/m², in 3 of 34 films with an ending or moved ions that keep their phase. The largest gain was 0.09 J/m², or 8% of their mean surface energy. The records give the forms so found, but a film with no such start may have missed as much. With hydrogen on the faces, the levels depend on which of several nearly tied arrangements is lowest. In 33 of our first 94 watered films with several forms, those within 0.1 eV of each other differed by over 0.5 eV in the vacuum's step, and by up to 1.9 eV, or 30% of an ionisation energy. One-shot gaps are wider than self-consistent ones by 10% in TiO2, 32% in CeO2, and within 5% of them in our other compounds that had both."], "members": [{"member": "HfO2", "note": "The bare film that its change counts from is only metastable, 0.06 J/m² over one that has left the phase, in r²SCAN+rVV10.", "r²SCAN+rVV10": 3.45, "one-shot HSE06": 4.44, "HSE06": 4.34}, {"member": "ZrO2", "note": "The bare film that its change counts from is only metastable, 0.03 J/m² over one that has left the phase, in r²SCAN+rVV10.", "r²SCAN+rVV10": 3.31, "one-shot HSE06": 4.29, "HSE06": 4.21}, {"member": "Hf0.5Zr0.5O2", "note": "The bare film that its change counts from is only metastable, 0.04 J/m² over one that has left the phase, in r²SCAN+rVV10.", "r²SCAN+rVV10": 3.18, "one-shot HSE06": 4.17, "HSE06": 4.08}], "agreement": {"margin": 0.05, "all methods": {"on_each_member's_sign": {"agree": 3, "disagree": 0}, "on_each_pair's_order": {"agree": 3, "disagree": 0}}, "one-shot HSE06 against r²SCAN+rVV10": {"on_each_member's_sign": {"agree": 3, "disagree": 0}, "on_each_pair's_order": {"agree": 3, "disagree": 0}, "mean_difference": 0.987, "mean_absolute_difference_as_percent_of_the_mean_size": 29.8, "mean_absolute_difference_in_changes_between_members_as_percent_of_their_mean_size": 3.7}, "HSE06 against r²SCAN+rVV10": {"on_each_member's_sign": {"agree": 3, "disagree": 0}, "on_each_pair's_order": {"agree": 3, "disagree": 0}, "mean_difference": 0.897, "mean_absolute_difference_as_percent_of_the_mean_size": 27.1, "mean_absolute_difference_in_changes_between_members_as_percent_of_their_mean_size": 3.7}}}, {"quantity": "the crystal's ionisation energy through the film's faces, as their mean, in eV", "methods_and_checks": ["Single points, in VASP unless another code is named, on r²SCAN+rVV10 structures that the learned potential PET-MAD searched, at 0 K with static nuclei. One-shot HSE06 is HSE06's energy and levels on r²SCAN+rVV10's orbitals, without self-consistency. The crystals' ionisation energies in HSE06, one-shot or self-consistent, against 9 from photoemission on oxides and GaN: 7% off on average (our mark is 10%), and 3 are too large in size; the changes between them are 71% off (mark 50%), and 24 of 27 go the right way. This missed our marks. A search with twice the effort, from another seed, found a lower form, by over 0.02 J/m², in 3 of 34 films with an ending or moved ions that keep their phase. The largest gain was 0.09 J/m², or 8% of their mean surface energy. The records give the forms so found, but a film with no such start may have missed as much. With hydrogen on the faces, the levels depend on which of several nearly tied arrangements is lowest. In 33 of our first 94 watered films with several forms, those within 0.1 eV of each other differed by over 0.5 eV in the vacuum's step, and by up to 1.9 eV, or 30% of an ionisation energy. One-shot gaps are wider than self-consistent ones by 10% in TiO2, 32% in CeO2, and within 5% of them in our other compounds that had both."], "members": [{"member": "HfO2", "note": "The bare film that its change counts from is only metastable, 0.06 J/m² over one that has left the phase, in r²SCAN+rVV10.", "r²SCAN+rVV10": 5.91, "one-shot HSE06": 6.66, "HSE06": 6.56}, {"member": "ZrO2", "note": "The bare film that its change counts from is only metastable, 0.03 J/m² over one that has left the phase, in r²SCAN+rVV10.", "r²SCAN+rVV10": 5.93, "one-shot HSE06": 6.67, "HSE06": 6.58}, {"member": "Hf0.5Zr0.5O2", "note": "The bare film that its change counts from is only metastable, 0.04 J/m² over one that has left the phase, in r²SCAN+rVV10.", "r²SCAN+rVV10": 5.9, "one-shot HSE06": 6.65, "HSE06": 6.55}], "agreement": {"margin": 0.05, "all methods": {"on_each_member's_sign": {"agree": 3, "disagree": 0}, "on_each_pair's_order": {"agree": 0, "disagree": 0, "too_close_to_tell": 3}}, "one-shot HSE06 against r²SCAN+rVV10": {"on_each_member's_sign": {"agree": 3, "disagree": 0}, "on_each_pair's_order": {"agree": 0, "disagree": 0, "too_close_to_tell": 3}, "mean_difference": 0.747, "mean_absolute_difference_as_percent_of_the_mean_size": 12.6, "mean_absolute_difference_in_changes_between_members_as_percent_of_their_mean_size": null}, "HSE06 against r²SCAN+rVV10": {"on_each_member's_sign": {"agree": 3, "disagree": 0}, "on_each_pair's_order": {"agree": 0, "disagree": 0, "too_close_to_tell": 3}, "mean_difference": 0.65, "mean_absolute_difference_as_percent_of_the_mean_size": 11.0, "mean_absolute_difference_in_changes_between_members_as_percent_of_their_mean_size": null}}}, {"quantity": "the energy of the change from the bare film, against free NH3 and H2O at 0 K, in eV for each (O replaced by NH)", "methods_and_checks": ["Single points, in VASP unless another code is named, on r²SCAN+rVV10 structures that the learned potential PET-MAD searched, at 0 K with static nuclei. One-shot HSE06 is HSE06's energy and levels on r²SCAN+rVV10's orbitals, without self-consistency. It hasn't been checked against measurements. A search with twice the effort, from another seed, found a lower form, by over 0.02 J/m², in 3 of 34 films with an ending or moved ions that keep their phase. The largest gain was 0.09 J/m², or 8% of their mean surface energy. The records give the forms so found, but a film with no such start may have missed as much."], "members": [{"member": "HfO2", "note": "The bare film that its change counts from is only metastable, 0.06 J/m² over one that has left the phase, in r²SCAN+rVV10.", "r²SCAN+rVV10": 1.066, "r²SCAN": 1.111, "PBEsol": 0.953, "LDA": 0.924, "one-shot HSE06": 1.008, "HSE06": 1.005}, {"member": "ZrO2", "note": "The bare film that its change counts from is only metastable, 0.03 J/m² over one that has left the phase, in r²SCAN+rVV10.", "r²SCAN+rVV10": 1.107, "r²SCAN": 1.147, "PBEsol": 0.99, "LDA": 0.968, "one-shot HSE06": 1.041, "HSE06": 1.042}, {"member": "Hf0.5Zr0.5O2", "note": "The bare film that its change counts from is only metastable, 0.04 J/m² over one that has left the phase, in r²SCAN+rVV10.", "r²SCAN+rVV10": 1.084, "r²SCAN": 1.126, "PBEsol": 0.969, "LDA": 0.946, "one-shot HSE06": 1.021, "HSE06": 1.021}], "agreement": {"margin": 0.03, "all methods": {"on_each_member's_sign": {"agree": 3, "disagree": 0}, "on_each_pair's_order": {"agree": 1, "disagree": 0, "too_close_to_tell": 2}}, "r²SCAN against r²SCAN+rVV10": {"on_each_member's_sign": {"agree": 3, "disagree": 0}, "on_each_pair's_order": {"agree": 1, "disagree": 0, "too_close_to_tell": 2}, "mean_difference": 0.0423, "mean_absolute_difference_as_percent_of_the_mean_size": 3.9, "mean_absolute_difference_in_changes_between_members_as_percent_of_their_mean_size": null}, "PBEsol against r²SCAN+rVV10": {"on_each_member's_sign": {"agree": 3, "disagree": 0}, "on_each_pair's_order": {"agree": 1, "disagree": 0, "too_close_to_tell": 2}, "mean_difference": -0.115, "mean_absolute_difference_as_percent_of_the_mean_size": 10.6, "mean_absolute_difference_in_changes_between_members_as_percent_of_their_mean_size": null}, "LDA against r²SCAN+rVV10": {"on_each_member's_sign": {"agree": 3, "disagree": 0}, "on_each_pair's_order": {"agree": 1, "disagree": 0, "too_close_to_tell": 2}, "mean_difference": -0.14, "mean_absolute_difference_as_percent_of_the_mean_size": 12.9, "mean_absolute_difference_in_changes_between_members_as_percent_of_their_mean_size": null}, "one-shot HSE06 against r²SCAN+rVV10": {"on_each_member's_sign": {"agree": 3, "disagree": 0}, "on_each_pair's_order": {"agree": 1, "disagree": 0, "too_close_to_tell": 2}, "mean_difference": -0.0623, "mean_absolute_difference_as_percent_of_the_mean_size": 5.7, "mean_absolute_difference_in_changes_between_members_as_percent_of_their_mean_size": null}, "HSE06 against r²SCAN+rVV10": {"on_each_member's_sign": {"agree": 3, "disagree": 0}, "on_each_pair's_order": {"agree": 1, "disagree": 0, "too_close_to_tell": 2}, "mean_difference": -0.063, "mean_absolute_difference_as_percent_of_the_mean_size": 5.8, "mean_absolute_difference_in_changes_between_members_as_percent_of_their_mean_size": null}}}, {"quantity": "the mean surface stress, in N/m", "methods_and_checks": ["Single points, in VASP unless another code is named, on r²SCAN+rVV10 structures that the learned potential PET-MAD searched, at 0 K with static nuclei. One-shot HSE06 is HSE06's energy and levels on r²SCAN+rVV10's orbitals, without self-consistency. It hasn't been checked against measurements. A search with twice the effort, from another seed, found a lower form, by over 0.02 J/m², in 3 of 34 films with an ending or moved ions that keep their phase. The largest gain was 0.09 J/m², or 8% of their mean surface energy. The records give the forms so found, but a film with no such start may have missed as much."], "members": [{"member": "HfO2", "note": "The bare film that its change counts from is only metastable, 0.06 J/m² over one that has left the phase, in r²SCAN+rVV10.", "r²SCAN+rVV10": -2.29}, {"member": "ZrO2", "note": "The bare film that its change counts from is only metastable, 0.03 J/m² over one that has left the phase, in r²SCAN+rVV10.", "r²SCAN+rVV10": -2.29}, {"member": "Hf0.5Zr0.5O2", "note": "The bare film that its change counts from is only metastable, 0.04 J/m² over one that has left the phase, in r²SCAN+rVV10.", "r²SCAN+rVV10": -2.27}]}, {"quantity": "the polar shift in the film's middle, as a percentage of the crystal's", "methods_and_checks": ["Single points, in VASP unless another code is named, on r²SCAN+rVV10 structures that the learned potential PET-MAD searched, at 0 K with static nuclei. One-shot HSE06 is HSE06's energy and levels on r²SCAN+rVV10's orbitals, without self-consistency. It hasn't been checked against measurements. A search with twice the effort, from another seed, found a lower form, by over 0.02 J/m², in 3 of 34 films with an ending or moved ions that keep their phase. The largest gain was 0.09 J/m², or 8% of their mean surface energy. The records give the forms so found, but a film with no such start may have missed as much. With hydrogen on the faces, the levels depend on which of several nearly tied arrangements is lowest. In 33 of our first 94 watered films with several forms, those within 0.1 eV of each other differed by over 0.5 eV in the vacuum's step, and by up to 1.9 eV, or 30% of an ionisation energy."], "members": [{"member": "HfO2", "note": "The bare film that its change counts from is only metastable, 0.06 J/m² over one that has left the phase, in r²SCAN+rVV10.", "r²SCAN+rVV10": 96.0}, {"member": "ZrO2", "note": "The bare film that its change counts from is only metastable, 0.03 J/m² over one that has left the phase, in r²SCAN+rVV10.", "r²SCAN+rVV10": 94.0}, {"member": "Hf0.5Zr0.5O2", "note": "The bare film that its change counts from is only metastable, 0.04 J/m² over one that has left the phase, in r²SCAN+rVV10.", "r²SCAN+rVV10": 95.0}]}]}